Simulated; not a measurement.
{"formula": "BiB3O6", "space_group": "Pca2_1", "property": "point defect", "of": {"defect": "interstitial B"}, "method": {"name": "HSE06 supercell at one k-point, with the atoms held where r²SCAN left them after a search in PBEsol, and corrected for its size", "program": "VASP 6.6.1, with our DFT code for the band gap and the permittivities, and pydefect 0.10.1 for the correction"}, "notes": ["Each charge's spin was chosen at a k-point that splits degenerate levels, and in PBEsol unless another came close there, so a higher one may be the true one. Only its likeliest places were calculated, so a lower one may have been missed. Only the nearest neighbours are listed, so longer bonds may be left out.", "The remaining notes are on the crystal's structure and ground state.", "With spin–orbit coupling a gap in r²SCAN is usually too narrow, so it needn't be nearer the real one than the gap without."], "caution": "Some of these results are doubtful; see the notes after them.", "structure": {"cell": {"a": 18.464, "b": 4.461, "c": 4.288}, "sites": [["Bi", "4a", 0.1622, 0.1548, 0], ["B", "4a", 0.0016, 0.8245, 0.0808], ["B", "4a", 0.0723, 0.6717, 0.5529], ["B", "4a", 0.2128, 0.634, 0.5298], ["O", "4a", 0.0181, 0.8722, 0.7263], ["O", "4a", 0.0602, 0.3617, 0.628], ["O", "4a", 0.0679, 0.7365, 0.2231], ["O", "4a", 0.1458, 0.7572, 0.6621], ["O", "4a", 0.2116, 0.3093, 0.5374], ["O", "4a", 0.2244, 0.7466, 0.2114]], "relaxed_in": "r²SCAN", "starting_structure": "a calculated one from the Materials Project"}, "values": {"host_band_gap_eV": 5.37, "stable_charges": [3, 1, 0, -1], "further_charges_may_be_stable": true, "transition_levels": [{"charges": "+3/+1", "above_valence_band_eV": 3.04, "below_conduction_band_eV": 2.33}, {"charges": "+1/0", "above_valence_band_eV": 4.7, "below_conduction_band_eV": 0.68}, {"charges": "0/-1", "above_valence_band_eV": 5.35, "below_conduction_band_eV": 0.02}]}, "ground_state": {"method": "r²SCAN", "program": "our DFT code", "energy_above_hull_meV_per_atom": 0, "magnetic_order": "none"}, "notes_on_the_results": {"notes": ["Charges from +3 to −1 were calculated, in a supercell of 160 atoms whose images lie 8.9 Å apart. There, at one mean-value k-point, away from Γ, VASP relaxed about 35 defect structures with PBEsol, and then, with r²SCAN, the best at each charge that the defect held. A relaxation stops, often at its first step in the second functional, once it is predicted to gain under 4 meV more in the first or 8 meV in the second, and that gain is counted. One that runs out of steps may have up to 50 meV left. The size correction (after Kumagai and Oba) uses a static permittivity of 16 to 27 by axis.", "VASP then ran HSE06 on five of the defect's structures and on the perfect cell, with the atoms held. Those are the states that were stable in r²SCAN or might become so, and the hybrid hasn't tested any other charge. The valence-band top is the perfect cell's highest level, moved by r²SCAN's step from its k-point to the true top, and the gap of 5.4 eV is HSE06's by our DFT code. These values leave out spin–orbit coupling, which narrows the ground state's gap by 1.05 eV.", "As the Fermi level rises through the gap, the defect's charge goes from +3 to +1, then 0, then −1. (+3/+1) lies 3.04 eV above the valence-band top and 2.33 eV below the conduction-band bottom. It takes more than one electron at once (negative U), and there the charge +2 lies 0.10 eV higher. (+1/0) lies 4.70 eV above the valence-band top and 0.68 eV below the conduction-band bottom. (0/−1) lies 5.35 eV above the valence-band top and 0.02 eV below the conduction-band bottom.", "At a charge of +3, it has 3 O at 1.36 to 1.43 Å, and 2 Bi atoms have moved 0.7 to 0.9 Å away from it. At a charge of +1, it has 3 O at 1.43 to 1.62 Å. At a charge of 0, with one unpaired electron and 76% of the atoms' spin on one Bi, it has 3 O at 1.43 to 1.64 Å. At a charge of −1, it has 2 O at 1.42 to 1.53 Å and 1 B at 1.66 Å, and one O atom has moved 0.8 Å away from it.", "The level (0/−1) lies so near the conduction-band bottom that the charge −1 may not be stable. In the study in r²SCAN, the last electron at a charge of −1 is bound hardly more deeply, if at all, than one that traps itself in the perfect crystal, which gains 0.61 eV with its self-interaction avoided. So it may belong or pass to the host, and that charge may not be stable. In such a compound of Bi, HSE06's gap may be too wide as well as too narrow, and the levels' depths err with it.", "The search started with this B in the crystal's open spaces, in a bond, and sharing a site with an atom of each element, though the outermost charges may have begun only in the open spaces. Where that left a charge with several likely forms, r²SCAN relaxed each, and chose among them. A lower form that none of the starts leads to isn't ruled out.", "The remaining notes are on the crystal's structure and ground state.", "Without spin–orbit coupling, a wide gap in r²SCAN of an oxide of Bi is typically within about 10% of the measured edge of absorption."], "on_the_method": {"known_error": "This sort of defect wasn't checked systematically, but donors' levels deeper than 0.1 eV were 0.3 eV from measured ones on average, and anion vacancies' 0.5 eV."}}, "run_times": {"this_property": ["Our DFT code, r²SCAN single point (40 atoms, 30 k-points): 19 s on 4 vCPUs (AMD EPYC).", "Our DFT code, HSE06 single point with band energies (40 atoms, 18 k-points, bands at 5 k-points): 3.0 min on 16 vCPUs (AMD EPYC).", "Our DFT code, r²SCAN single point with band energies (40 atoms, 50 k-points, bands at 4 k-points): 15 s on 16 vCPUs (AMD EPYC).", "Our DFT code, r²SCAN DFPT Γ-point phonons, permittivity and Born charges with their ground state (40 atoms, 30 k-points, further k-points of its own for the field's response): 2.3 min on 16 vCPUs (AMD EPYC).", "pydefect, finite-size charge corrections, 47 runs: 2 to 7 s each on 4 vCPUs, summing to 3.1 min.", "Its runs, timed or not, include those on the perfect crystal, and the semilocal search for the defect's structures."]}}